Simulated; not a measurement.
{"formula": "Ag2NbF8", "space_group": "C2/m", "property": "plasma frequency and Fermi velocity", "method": {"name": "r²SCAN+rVV10", "program": "The DFT code and BoltzTraP2 26.3.1", "known_error": "In our tests on 28 metals, its plasma frequencies missed the measured ones by 13% in the median and were mostly too high, most of all in the magnets Fe and FeSn, at 1.7 and 2.6 times the measured."}, "notes": ["BoltzTraP2 interpolated the bands from 1045 irreducible k-points. The sums over the Fermi surface are at 300 K, without spin–orbit coupling. The plasma frequency is Drude's, unscreened. All electrons are taken to have one mean free path λ, which isn't calculated. Correlations that make electrons heavier are left out.", "These are the figures of the magnetic order that is given, and can change much with that order.", "The remaining notes are on the crystal's structure and ground state.", "Without a U, r²SCAN+rVV10 can turn an insulating oxide or halide with moments into a metal.", "r²SCAN+rVV10 can give a metal moments that are too large, or that the real one lacks, and can choose the wrong order."], "caution": "Some of these results are doubtful; see the notes after them.", "values": {"plasma_frequency_eV": 1.62, "rms_fermi_velocity_1e5_m_per_s": 3.65, "resistivity_times_mean_free_path_1e-16_ohm_m2": 68.1, "lowest_plasma_frequency_eV": 0.03, "highest_plasma_frequency_eV": 2.8, "resistivity_times_mean_free_path_along_best_axis_1e-16_ohm_m2": 22.8, "resistivity_times_mean_free_path_along_worst_axis_1e-16_ohm_m2": null, "spin_polarisation_of_current_percent": -100}, "structure": {"cell": {"a": 9.526, "b": 7.66, "c": 4.448, "beta": 104.84}, "sites": [["Ag", "4i", 0.3638, 0, 0.6803], ["Nb", "2a", 0, 0, 0], ["F", "4i", 0.1262, 0, 0.7317], ["F", "4i", 0.3923, 0, 0.2004], ["F", "8j", 0.1188, 0.1778, 0.2365]], "relaxed_in": "r²SCAN+rVV10", "starting_structure": "a calculated one from the Alexandria database"}, "ground_state": {"method": "r²SCAN+rVV10", "program": "dft", "energy_above_hull_meV_per_atom": 41, "magnetic_order": "ferromagnetic", "kind_of_order_is_decided_in_this_method": false}, "notes_on_the_results": {"notes": ["The plasma frequency is 2.80 eV along c, 0.21 normal to the bc plane and 0.03 along b, with a root mean square of 1.62.", "The resistivity times λ is 22.8 × 10⁻¹⁶ Ω m² along c, 3900 normal to the bc plane and over 100000 along b, with a harmonic mean of 68.1. A product of over 999 isn't given as a value, since it is only rough, and the k-mesh's noise can make it far too low.", "The mean plasma frequency is 0.00 eV for the majority spin and 1.62 eV for the minority spin, which add in squares. In these sums the two spins have 0.00 and 0.11 states per eV and atom. With one relaxation time, the current's spin polarisation is 100%, in favour of the minority spin.", "A plasma frequency under 0.2 eV may be mostly the k-mesh's noise.", "Its free electrons move almost only along one direction. Such a metal often opens a gap by a Peierls distortion, which needs a larger cell or less symmetry than the relaxation allows.", "The remaining notes are on the crystal's structure and ground state.", "The magnetic order is undecided, since the lowest states are too close to rank with confidence.", "The ground state's Fermi level lies about 0.5 eV below a gap of about 2.0 eV, with 1 hole between them for every 11 atoms."]}, "run_times": {"this_property": ["r²SCAN+rVV10 single point with band energies, 6 runs (11 atoms, 640 k-points, spin-polarised): from 26 s (bands at 368 k-points) to 34 s (bands at 523 k-points) on 16 vCPUs (AMD EPYC), summing to 3.1 min.", "BoltzTraP2, band interpolation and Boltzmann transport, 3 runs (11 atoms, 4 bands): from 3 s (144 irreducible k-points) to 5 s (1,045 irreducible k-points) on 4 vCPUs (AMD EPYC), summing to 11 s.", "Together these used 51 vCPU-minutes."]}}